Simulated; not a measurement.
{"series": "Zr adatoms at steps of Re", "what_changes": "the step", "about": "These values are gathered from the members' own records, and the series may have further members that aren't given here. A pair of members is compared in the methods that have both. The methods disagree on it if two put it in opposite orders, each by more than any stated margin, and it's otherwise too close to tell if one is within that margin. Signs are counted likewise. A percentage is null where the mean size is within the margin. Agreement between methods doesn't show that they're right.", "quantities": [{"quantity": "barrier for hopping along the step's foot, in eV", "methods_and_checks": ["Plane-wave PAW in the DFT code. Sites and paths were searched on a learned potential that was corrected to each member's first method, and were converged in every semilocal one, while any hybrid's values are single points. The steps lie only four to six rows apart, and wider terraces weren't tried. That, the slab's thinness and its k-mesh can each move a small value by a large part of itself. A barrier for hopping is the highest saddle on the lowest route that was found from the adatom's lowest site to a copy of it, less that site's energy. Against 5 measured barriers along steps, r²SCAN+rVV10's median error is 35% (0.27 eV), and against 10 measured Ehrlich–Schwoebel barriers it is 0.15 eV (120% of their mean size), with 0.68 eV the worst. PBEsol's are 39% and 136%, and RPBE's 30% and 98%. Always guessing the median measured value would err by 18% and 0.05 eV (44%), so both miss our marks. It was noticed afterwards that one measured descent probably counts from a trap at the step's brink. Counted so, r²SCAN+rVV10's median error falls to 0.10 eV (85%), which still misses. Real steps have kinks, at which descent can be easier."], "members": [{"member": "a B step (with a triangular microfacet) of Re(0001)", "r²SCAN+rVV10": 0.125, "PBEsol": 0.109, "RPBE": 0.129}, {"member": "an A step (with a square microfacet) of Re(0001)", "r²SCAN+rVV10": 0.146, "PBEsol": 0.175, "RPBE": 0.17}], "agreement": {"margin": 0.02, "all methods": {"on_each_member's_sign": {"agree": 2, "disagree": 0}, "on_each_pair's_order": {"agree": 1, "disagree": 0}}, "PBEsol against r²SCAN+rVV10": {"on_each_member's_sign": {"agree": 2, "disagree": 0}, "on_each_pair's_order": {"agree": 1, "disagree": 0}, "mean_difference": 0.0065, "mean_absolute_difference_as_percent_of_the_mean_size": 16.6, "mean_absolute_difference_in_changes_between_members_as_percent_of_their_mean_size": 214.3}, "RPBE against r²SCAN+rVV10": {"on_each_member's_sign": {"agree": 2, "disagree": 0}, "on_each_pair's_order": {"agree": 1, "disagree": 0}, "mean_difference": 0.014, "mean_absolute_difference_as_percent_of_the_mean_size": 10.3, "mean_absolute_difference_in_changes_between_members_as_percent_of_their_mean_size": 95.2}}}, {"quantity": "Ehrlich–Schwoebel barrier, by a hop, in eV", "methods_and_checks": ["Plane-wave PAW in the DFT code. Sites and paths were searched on a learned potential that was corrected to each member's first method, and were converged in every semilocal one, while any hybrid's values are single points. The steps lie only four to six rows apart, and wider terraces weren't tried. That, the slab's thinness and its k-mesh can each move a small value by a large part of itself. An Ehrlich–Schwoebel barrier is the descent's saddle less that of the terrace's hop. Against 5 measured barriers along steps, r²SCAN+rVV10's median error is 35% (0.27 eV), and against 10 measured Ehrlich–Schwoebel barriers it is 0.15 eV (120% of their mean size), with 0.68 eV the worst. PBEsol's are 39% and 136%, and RPBE's 30% and 98%. Always guessing the median measured value would err by 18% and 0.05 eV (44%), so both miss our marks. It was noticed afterwards that one measured descent probably counts from a trap at the step's brink. Counted so, r²SCAN+rVV10's median error falls to 0.10 eV (85%), which still misses. Real steps have kinks, at which descent can be easier."], "members": [{"member": "a B step (with a triangular microfacet) of Re(0001)", "RPBE": 1.163}, {"member": "an A step (with a square microfacet) of Re(0001)", "r²SCAN+rVV10": 0.836, "PBEsol": 0.831, "RPBE": 0.758}]}, {"quantity": "Ehrlich–Schwoebel barrier, by exchange, in eV", "methods_and_checks": ["Plane-wave PAW in the DFT code. Sites and paths were searched on a learned potential that was corrected to each member's first method, and were converged in every semilocal one, while any hybrid's values are single points. The steps lie only four to six rows apart, and wider terraces weren't tried. That, the slab's thinness and its k-mesh can each move a small value by a large part of itself. An Ehrlich–Schwoebel barrier is the descent's saddle less that of the terrace's hop. Against 5 measured barriers along steps, r²SCAN+rVV10's median error is 35% (0.27 eV), and against 10 measured Ehrlich–Schwoebel barriers it is 0.15 eV (120% of their mean size), with 0.68 eV the worst. PBEsol's are 39% and 136%, and RPBE's 30% and 98%. Always guessing the median measured value would err by 18% and 0.05 eV (44%), so both miss our marks. It was noticed afterwards that one measured descent probably counts from a trap at the step's brink. Counted so, r²SCAN+rVV10's median error falls to 0.10 eV (85%), which still misses. Real steps have kinks, at which descent can be easier."], "members": [{"member": "a B step (with a triangular microfacet) of Re(0001)", "PBEsol": 1.174, "RPBE": 1.104}, {"member": "an A step (with a square microfacet) of Re(0001)", "r²SCAN+rVV10": 0.913, "PBEsol": 0.901, "RPBE": 0.851}]}, {"quantity": "energy at the step's foot, from the terrace, in eV", "methods_and_checks": ["Plane-wave PAW in the DFT code. Sites and paths were searched on a learned potential that was corrected to each member's first method, and were converged in every semilocal one, while any hybrid's values are single points. The steps lie only four to six rows apart, and wider terraces weren't tried. That, the slab's thinness and its k-mesh can each move a small value by a large part of itself. It is negative where the step's foot binds the adatom more strongly than the terrace does. It wasn't checked against measurements."], "members": [{"member": "a B step (with a triangular microfacet) of Re(0001)", "RPBE": -0.741}, {"member": "an A step (with a square microfacet) of Re(0001)", "PBEsol": -1.151, "RPBE": -1.017}]}, {"quantity": "adsorption energy at the step's foot, in eV", "methods_and_checks": ["Plane-wave PAW in the DFT code. Sites and paths were searched on a learned potential that was corrected to each member's first method, and were converged in every semilocal one, while any hybrid's values are single points. The steps lie only four to six rows apart, and wider terraces weren't tried. That, the slab's thinness and its k-mesh can each move a small value by a large part of itself. An adsorption energy is from the clean slab and the free atom, and is negative where the atom binds. Against 26 measured adsorption energies of metal atoms, nearly all on metals, r²SCAN+rVV10's median error is 26% (0.53 eV; always guessing the measured median gives 15%), and it binds too strongly in 21. That misses our mark of 10%."], "members": [{"member": "a B step (with a triangular microfacet) of Re(0001)", "r²SCAN+rVV10": -7.092, "PBEsol": -7.858, "RPBE": -6.554}, {"member": "an A step (with a square microfacet) of Re(0001)", "r²SCAN+rVV10": -7.439, "PBEsol": -8.172, "RPBE": -6.883}], "agreement": {"margin": 0.02, "all methods": {"on_each_member's_sign": {"agree": 2, "disagree": 0}, "on_each_pair's_order": {"agree": 1, "disagree": 0}}, "PBEsol against r²SCAN+rVV10": {"on_each_member's_sign": {"agree": 2, "disagree": 0}, "on_each_pair's_order": {"agree": 1, "disagree": 0}, "mean_difference": -0.75, "mean_absolute_difference_as_percent_of_the_mean_size": 10.3, "mean_absolute_difference_in_changes_between_members_as_percent_of_their_mean_size": 9.5}, "RPBE against r²SCAN+rVV10": {"on_each_member's_sign": {"agree": 2, "disagree": 0}, "on_each_pair's_order": {"agree": 1, "disagree": 0}, "mean_difference": 0.547, "mean_absolute_difference_as_percent_of_the_mean_size": 7.5, "mean_absolute_difference_in_changes_between_members_as_percent_of_their_mean_size": 5.2}}}]}